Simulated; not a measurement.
{"formula": "Y3As2P", "space_group": "Fddd", "property": "band gap", "method": {"name": "HSE06, without phonons or spin–orbit coupling", "program": "dft", "known_error": "In our tests HSE06 closed several narrow gaps, of up to 0.3 eV, and an optical one of 0.75 eV. A zero can also be false where the real crystal has a lower symmetry."}, "values": {"band_gap_eV": 0.0}, "structure": {"origin_choice": 2, "cell": {"a": 8.17, "b": 11.557, "c": 24.508}, "sites": [["Y", "16e", 0.3704, 0.125, 0.125], ["Y", "32h", 0.1228, 0.3728, 0.2093], ["As", "16g", 0.125, 0.125, 0.3753], ["As", "16g", 0.125, 0.125, 0.542], ["P", "16g", 0.125, 0.125, 0.0417]], "relaxed_in": "r²SCAN", "starting_structure": "a calculated one from the Alexandria database"}, "ground_state": {"method": "r²SCAN", "program": "dft", "energy_above_hull_meV_per_atom": 3, "band_gap_eV": 0.0, "magnetic_order": "none"}, "notes_on_the_results": {"notes": ["The valence and conduction bands overlap, by at least 0.46 eV."]}, "run_times": {"this_property": ["HSE06 single point with band energies (24 atoms, 32 k-points, bands at 3 k-points): 78 s on 32 vCPUs (Intel Xeon)."]}}